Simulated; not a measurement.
{"formula": "MnCoNiGa", "space_group": "F-43m", "property": "magnetic moments under pressure", "method": {"name": "r²SCAN, from cells of slightly less and more volume with the shape and atoms relaxed, at 0 K", "program": "dft", "known_error": "In our tests of r²SCAN on three strongly magnetic metals, the net moment's fall with pressure was within 12% of the measured one in two of them, but three times too small in YFe₂, and in 29 crystals whose d ln m/d ln V was 1 or more, another meta-GGA found no magnetic order in half, and typically differed by a factor of two in the rest."}, "notes": ["The remaining notes are on the crystal's structure and ground state.", "r²SCAN can give a metal moments that are too large, or that the real one lacks, and can choose the wrong order."], "values": {"log_moment_slope_with_log_volume": 0.39, "hydrostatic_bulk_modulus_GPa": 179}, "structure": {"cell": {"a": 5.739}, "sites": [["Mn", "4a", 0, 0, 0], ["Co", "4c", 0.25, 0.25, 0.25], ["Ni", "4d", 0.75, 0.75, 0.75], ["Ga", "4b", 0.5, 0.5, 0.5]], "relaxed_in": "r²SCAN", "starting_structure": "a calculated one from the Open Quantum Materials Database"}, "ground_state": {"method": "r²SCAN", "program": "dft", "energy_above_hull_meV_per_atom": 0, "magnetic_order": "ferromagnetic"}, "notes_on_the_results": {"notes": ["With 2% less and more volume (steps of 0.02 in ln V), and the shape and atoms relaxed, in the same magnetic order, the pressure changes by +3.76 and −3.40 GPa, which is a bulk modulus of 179 GPa.", "The integral of the spin density's size, which is 1.46 μB per atom, changes by −0.76% when squeezed and by +0.79% when stretched, so d ln m/d ln V is 0.39. The net moment changes by −0.017 and +0.019 μB per formula unit."]}, "run_times": {"this_property": ["r²SCAN relaxation in a fixed cell, 3 runs (4 atoms, 16×16×16 k-mesh, spin-polarised, 1 step): 9 to 10 s each on 16 vCPUs (AMD EPYC), summing to 28 s."]}}